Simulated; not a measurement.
{"formula": "Ti5AuSb3", "space_group": "P6_3/mcm", "property": "optical response and colour of a metal", "method": {"name": "r²SCAN", "program": "dft", "known_error": "In our tests on 21 metals, its reflectance near 633 nm missed the measured one by 4 percentage points in the median, but by 19 to 28 in copper, TiN and AuAl₂, and in an earlier test by 38 in VN."}, "notes": ["The spectrum is that of independent particles, without local fields or spin–orbit coupling. The free electrons' damping isn't calculated, but taken as 0.1 eV. The transitions between bands are smeared by 0.1 eV, and their lifetimes, which would smooth peaks and dips, are left out.", "A reflectance is a flat surface's at normal incidence, and the colour is that of its mirror reflection in daylight. They and ε are means over polarisations. The film is free-standing and has that mean ε, and the sunlight is AM1.5G. The sphere is far smaller than the wavelength, and a value for a range is a mean over photon energy. The dip is the lowest clear local minimum from 390 to 750 nm, and its place is only rough.", "The lowest plasmon is taken as the first energy at which ε₁ rises through zero with an ε₂ under 2, or under 5 if that zero is sharp. The strongest peak of energy loss can lie far higher. Over 8 eV ε₁ often grazes zero, so the plasmon can be many eV wide, and another zero could have counted. Its energy hasn't been tested against measurement."], "structure": {"cell": {"a": 8.274, "c": 5.567}, "sites": [["Ti", "4d", "1/3", "2/3", 0], ["Ti", "6g", 0.2808, 0, 0.25], ["Au", "2b", 0, 0, 0], ["Sb", "6g", 0.6182, 0, 0.25]], "relaxed_in": "r²SCAN", "starting_structure": "a guess, made by putting other elements into another crystal's structure, and relaxing or resizing it with learned potentials"}, "values": {"unscreened_plasma_energy_of_free_electrons_eV": 2.51, "least_unscreened_plasma_energy_over_polarisations_eV": 2.08, "polarisation_of_plasmon_and_onset": "along c", "lowest_plasmon_eV": 16.45, "interband_onset_eV": null, "reflectance_percent": {"450 nm": 39, "550 nm": 44, "633 nm": 50, "650 nm": 52}, "permittivity_at_633_nm": {"ε1": -0.24, "ε2": 15}, "dip_in_reflectance": {"wavelength_nm": 400, "reflectance_percent": 39}, "interband_ε2": {"0.5 eV": 77, "0.75 eV": 48, "1 eV": 39, "1.25 eV": 27, "1.5 eV": 24, "2 eV": 14, "3 eV": 11, "5 eV": 11}, "plasmonic_quality_−ε1/ε2_at_633_nm": 0.02, "colour_CIELAB": {"L*": 72, "a*": 2, "b*": 5, "C*": 6}, "sunlight_absorbed_by_an_opaque_piece_percent": 46, "daylight_through_a_10_nm_film_percent": 32, "width_of_hyperbolic_range_eV": 0.0, "absorption_of_a_small_sphere_in_water_um2_per_um3": {"400 to 700 nm": 16, "700 to 1350 nm": 5.6}, "mean_interband_ε2_from_800_to_2500_nm": 40}, "ground_state": {"method": "r²SCAN", "program": "dft", "energy_above_hull_meV_per_atom": 0, "magnetic_order": "none"}, "notes_on_the_results": {"notes": ["The free electrons' plasma energy is 2.51 eV (2.1 across c and 3.2 along c). The plasmon is given for light polarised along c, where the crystal conducts best. That polarisation's ε₁ first rises through zero at 1.56 eV, but with an ε₂ of 16 that is too damped to count as a plasmon. The lowest zero that is sharp, or has little loss, is the plasmon at 16.45 eV.", "Up to 8 eV, the mean ε₂ of the transitions between bands has a local peak of 15 at 4.5 eV. For light polarised along c, the ε₂ of the transitions between bands is already over 1 at 0.3 eV, the lowest energy that is looked at, so no onset is given. A clear window, in which it stays under 1 just above the plasmon, is looked for only where the plasmon lies under 5 eV.", "At 633 nm, by axis, ε is −1.8 + 13i across c and 2.9 + 19i along c.", "The absorption of a small sphere of it in water has no strong, clear peak between 0.5 and 5 eV, but rises to 45 μm² per μm³ by 5 eV. The sphere's plasmon needs ε₁ near −3.5 and a small ε₂.", "From 3.90 eV to 4.68 eV, ε₁ is negative for one polarisation and positive for another, and that is the widest of several such stretches. But to count as hyperbolic it has to be larger in size than ε₂ in both, and no such range is 0.05 eV wide. Within that stretch it comes nearest at 4.36 eV, where ε is 4.8 + 15i across c and −1.3 + 11i along c."]}, "run_times": {"this_property": ["r²SCAN single point with independent-particle optics (18 atoms, 216 k-points, 272 bands, k·p interpolation between the k-points): 4.5 min on 4 vCPUs (Intel Xeon)."]}}